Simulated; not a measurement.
{"formula": "Ta2VB6", "space_group": "P6/mmm", "property": "magnetic ordering temperature, exchange couplings and magnons", "method": {"name": "r²SCAN linear response, with a classical Monte Carlo", "program": "The DFT code and UppASD 6.0.2"}, "notes": ["The spins are turned slightly, with all the electrons free to relax, and the energy is mapped on E = −Σ J e·e over pairs of unit vectors, so a positive J favours parallel spins.", "The model leaves out anisotropy, which can hold a collinear order against a small gain.", "The Curie–Weiss temperature is much rougher than an ordering temperature, and can have the wrong sign where couplings compete.", "A coupling's neighbours are the number of such pairs that an atom of its first site has, on average.", "The values leave out spin–orbit coupling."], "caution": "Some of these results are doubtful; see the notes after them.", "structure": {"cell": {"a": 3.06, "c": 9.638}, "sites": [["Ta", "2e", 0, 0, 0.3274], ["V", "1a", 0, 0, 0], ["B", "2d", "1/3", "2/3", 0.5], ["B", "4h", "1/3", "2/3", 0.1551]], "relaxed_in": "r²SCAN", "starting_structure": "a calculated one, made by putting other elements into a structure from the Materials Project or the Crystallography Open Database and relaxing it with the learned potential PET-OMat"}, "values": {"neel_temperature_K": null, "mean_field_temperature_K": null, "curie_weiss_temperature_K": -57, "model_keeps_the_order": false, "magnon_bandwidth_meV": null, "mean_spins_with_what_they_induce_μB": {"V": 0.47}, "chief_couplings": [{"pair": "V–V", "distance_Å": 3.06, "neighbours": 6, "spins": "67% opposed", "J_meV": -3.34}, {"pair": "V–V", "distance_Å": 5.3, "neighbours": 6, "spins": "67% opposed", "J_meV": -0.76}, {"pair": "V–V", "distance_Å": 6.12, "neighbours": 6, "spins": "parallel", "J_meV": 2.32}, {"pair": "V–V", "distance_Å": 8.1, "neighbours": 4, "spins": "opposed", "J_meV": -0.16}, {"pair": "V–V", "distance_Å": 8.1, "neighbours": 8, "spins": "half opposed", "J_meV": -0.11}, {"pair": "V–V", "distance_Å": 9.64, "neighbours": 2, "spins": "opposed", "J_meV": -0.72}, {"pair": "V–V", "distance_Å": 11.42, "neighbours": 12, "spins": "opposed", "J_meV": -0.23}, {"pair": "V–V", "distance_Å": 12.59, "neighbours": 24, "spins": "33% opposed", "J_meV": {"from": 0.09, "to": 0.13}}]}, "ground_state": {"method": "r²SCAN", "program": "dft", "energy_above_hull_meV_per_atom": 48, "magnetic_order": "antiferromagnetic", "kind_of_order_is_decided_in_this_method": false}, "notes_on_the_results": {"notes": ["The state that began with all its spins parallel has lost its moments, and lies 1.7 meV per spin above this order in r²SCAN, which is far less than parallel spins do in the model. So its spins don't follow the model, and none of these values can be relied on.", "In this calculation it is a metal.", "All of one atom's couplings add up to: V +26.8 meV. In such a sum each counts as positive where it favours this order. The model fades them out between 12 and 24 Å, and each sum is of the faded ones, though the chief couplings are given whole. Pairs that the crystal's symmetry relates have different couplings in this order, which no Heisenberg model on a rigid lattice would give. The couplings are therefore averaged, and then add up to: V +29.2 meV. In the model, parallel spins lie 22 meV per spin above this order, with the structure held.", "In the model this order is stable against every small turn, so no spiral, canting or other order lies lower. That is for the averaged couplings. With those that were calculated, a small turn lowers this order's energy markedly, so a canted state or another order may lie lower.", "In a classical Monte Carlo (UppASD) it orders at 88 K, against 113 K in mean field. Moments this small change their size as they turn, which the model leaves out, so the temperatures may be wrong by a factor of two or more. Couplings that oppose this order cancel 34% of those that favour it. The Monte Carlo's figure is sensitive to errors in that share.", "Magnons, by UppASD's linear spin-wave theory without anisotropy: their band is 171 meV wide, and long waves travel at 75 km/s in the fastest direction. The long waves' speed in the slowest direction couldn't be settled. The higher magnons would be broadened by the electrons' spin flips. The model holds these small moments at a fixed size, so its magnons may be far off.", "Since the couplings that were calculated leave this order far from stable, neither its ordering temperatures nor its magnons count as values.", "The response is on a k-mesh of 784 points, with a smearing of 0.1 eV.", "A metal's distant couplings converge slowly. In our test on 142 metals of up to 16 atoms, by the force theorem, a k-mesh 1.5 times as fine, with the couplings faded out by 36 Å, changed the mean-field temperature by a median 1%. It changed those stiffnesses and magnon speeds that we would give as values by a median 3%, and one in ten by over 14%, and it reversed the order's stability against small turns in 9 of the metals.", "The remaining notes are on the crystal's structure and ground state.", "Another structure of this formula, one from Alexandria in space group P6/mmm too but with its atoms arranged differently, lies 5 meV per atom below the crystal.", "The magnetic order is undecided, since the lowest states are too close to rank with confidence. Only some starts reach its moments, and DFT often gives such a metal moments that the real one lacks, so this one's may not be real."]}, "run_times": {"this_property": ["r²SCAN single point (18 atoms, 96 k-points, spin-polarised, light settings): 11 s on 4 vCPUs (AMD EPYC).", "r²SCAN single point with exchange couplings (18 atoms, 784 k-points, spin-polarised): 14 min on 16 vCPUs (Intel Xeon).", "UppASD, classical Heisenberg Monte Carlo temperature scan with the model's ground state and spin waves (2 spins and 766 couplings per cell, supercells of some thousands of spins): 6.8 min on 2 vCPUs (Intel Xeon).", "Together these used 4.0 vCPU-hours."]}}